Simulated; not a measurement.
{"formula": "BiPtCr2O8", "space_group": "Cmmm", "property": "magnetocrystalline anisotropy and orbital moments", "method": {"name": "r²SCAN with spin–orbit coupling, by second variation with a local stand-in for r²SCAN's exchange–correlation kernel in the spins' response", "program": "dft", "known_error": "On 20 ferromagnetic metals in our tests, given their measured structures and orders, it had the measured easy direction for 15 and the anisotropy constant within a factor of two for 10, but another order can reverse its sign."}, "notes": ["These values belong to the calculated collinear order, which may well not be the real one, and another order would have others.", "The finest k-mesh has 3,072 points, with 82 empty bands and a smearing of 0.1 eV.", "An element's sites are numbered as they come in the structure.", "The remaining notes are on the crystal's structure and ground state.", "r²SCAN+U can choose the wrong magnetic order, or give one to a crystal that really has none."], "caution": "The crystal's structure or ground state is in some doubt; see the notes after the results.", "values": {"anisotropy_constant_MJ_per_m3": null}, "structure": {"cell": {"a": 6.439, "b": 6.549, "c": 6.267}, "sites": [["Bi", "2a", 0, 0, 0], ["Pt", "2d", 0, 0, 0.5], ["Cr", "4l", 0, 0.5, 0.2579], ["O", "4g", 0.3206, 0, 0], ["O", "4h", 0.3067, 0, 0.5], ["O", "8n", 0, 0.2003, 0.2624]], "relaxed_in": "r²SCAN+U (U = 1 eV on Cr)", "starting_structure": "a calculated one from the Alexandria database"}, "ground_state": {"method": "r²SCAN+U", "program": "dft", "energy_above_hull_meV_per_atom": 75, "magnetic_order": "ferromagnetic", "kind_of_order_is_decided_in_this_method": false}, "notes_on_the_results": {"notes": ["None of the figures below is given as a value, since it is an oxide or a halide that comes out as a metal, which is often false and then spoils the anisotropy.", "Spin–orbit coupling is added to the collinear state by second variation. In r²SCAN the spin moments within atomic spheres are Pt −0.07, Cr 2.21, O2 −0.13 μB. This calculation leaves out the U, so its moments and gap differ from the ground state's. The net spin moment gives μ₀M = 0.44 T.", "The easiest direction comes out as a. Spins along c cost 0.51 meV per magnetic atom more, and along b, the hardest, 1.05. The barrier between the first two is K = 1.23 MJ/m³, to within about 0.03 from the k-points and their smearing.", "Orbital moments within atomic spheres, in second variation, with the spins along a and then along c, and positive where parallel to the atom's spin: Pt 0.053 and 0.013; Cr −0.039 and −0.038; O2 0.011 and 0.012 μB.", "The remaining notes are on the crystal's structure and ground state.", "The magnetic order is undecided, since the lowest states are too close to rank with confidence.", "The crystal comes out as a metal with its U, which suits insulators: a U favours moments, and an order of charges or orbitals that would open a gap can be missed."]}, "run_times": {"this_property": ["r²SCAN single point with force-theorem magnetic anisotropy, 2 runs (12 atoms, 384 k-points, spin-polarised): 63 s and 2.7 min (3,072-point k-mesh for the non-self-consistent bands) on 16 vCPUs (Intel Xeon).", "pymatgen, Ewald sums of magnetic dipoles: 1 s on 4 vCPUs (AMD EPYC).", "Together these used 60 vCPU-minutes."]}}